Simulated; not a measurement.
{"formula": "CaSe", "space_group": "Fm-3m", "property": "relaxed structure and formation energy", "method": {"name": "r²SCAN+rVV10", "program": "dft", "known_error": "On compounds with a large volume per atom in our tests, it missed measured formation enthalpies by 0.06 eV per atom and volumes by 1.7% on average. Its competing phases and elements may have used one too. Put on one zero, their energies agreed within 0.13 meV per atom in nine of ten, but about one magnetic run in fifty ended in another state."}, "notes": ["A learned potential took the relaxation's first steps, and DFT finished it. No distortion of lower symmetry was looked for, except any that an order of spins or orbitals brings, so the crystal may be unstable against one.", "The hull is built from a list of measured and predicted phases of these elements, in the same method. Most of those were relaxed by a learned potential and then loosely by DFT, which in a few left the potential's cell as it was.", "The formation energy is relative to fcc Ca and trigonal Se.", "The gap in r²SCAN+rVV10 is typically 20 to 30% too narrow, by our tests."], "structure": {"cell": {"a": 5.908}, "sites": [["Ca", "4a", 0, 0, 0], ["Se", "4b", 0.5, 0.5, 0.5]], "relaxed_in": "r²SCAN+rVV10", "before_relaxation": {"source": "a measured one from the Crystallography Open Database", "space_group": "Fm-3m", "cell": {"a": 5.91}, "sites": [["Ca", "4a", 0, 0, 0], ["Se", "4b", 0.5, 0.5, 0.5]]}}, "values": {"formation_energy_eV_per_atom": -2.337, "energy_above_hull_meV_per_atom": 0, "cohesive_energy_eV_per_atom": 4.79, "band_gap_eV": 2.45, "gap_is_direct": false, "least_direct_gap_eV": 3.41, "density_g_per_cm3": 3.83, "volume_Å3_per_atom": 25.78, "magnetic_order": "none", "dimensions_of_bonding": 3, "is_polar": false, "nearest_neighbours_Å": {"Ca–Se": 2.95}, "neighbours": {"Ca": "6 Se at 2.95 Å [CaSe₆ octahedron]", "Se": "6 Ca at 2.95 Å"}, "lowest_mixture_of_other_formulas": [{"formula": "Ca6Se5", "space_group": "C2/m", "share_of_atoms": 0.786, "formation_energy_eV_per_atom": -2.075, "structure_is_from": "Alexandria"}, {"formula": "CaSe2", "space_group": "Pa-3", "share_of_atoms": 0.214, "formation_energy_eV_per_atom": -1.46, "structure_is_by_analogy": true}], "energy_above_that_mixture_meV_per_atom": -394}, "measured": ["Measured at an unlisted temperature: a = 5.910 Å (Wyckoff, Crystal Structures, volume 1, 1963; COD 9008607). That cell is probably in the old kX units, and so may be 0.2% too short. The relaxed volume is 0.1% smaller.", "The measured band gap is 3.85 eV, an indirect gap, from Γ to X, at an unstated temperature, taken here to be of the form with space group Fm-3m (quoted by Pozhivatenko, Ukrainian Journal of Physics, 2020).", "The measured least direct gap is 4.9 eV, at an unstated temperature (quoted by Pozhivatenko, Ukrainian Journal of Physics, 2020).", "The measured bulk modulus is 51 GPa (quoted by Rakesh Roshan et al., arXiv:2110.13857, 2021).", "The measured highest infrared-active phonon that isn't an LO mode is 168 cm⁻¹, by infrared reflection, on a single crystal (quoted by Rakesh Roshan et al., arXiv:2110.13857, 2021).", "A measured gap includes the effects of vibrations and of spin–orbit coupling, which usually narrow it, and an optical one is lower again by the exciton's binding. Where the gap is indirect, a value that isn't said to be direct or indirect may be the lowest direct gap.", "Measured: band gap 3.85 eV (NaCl type, single crystal, 2 K, indirect, X conduction band to Γ valence band).", "Measured: band gap 3.85 eV (NaCl structure, 2 K, indirect, X-Gamma).", "Measured: cohesive energy 4.01 eV per atom.", "Measured: cohesive energy 191 kcal/mol (298 K).", "Measured: cohesive energy 185 kcal/mol, or 4.01 eV per atom (six-coordinate structure).", "Measured: density 3.8 g/cm³ (cubic, 298 K).", "Measured: density 3.82 g/cm³.", "Measured: formation enthalpy -88 kcal/mol (298 K).", "Measured: formation enthalpy -368.4 kJ/mol.", "Measured: formation enthalpy -383.1 kJ/mol, or -1.985 eV/atom (powder, 298.15 K, recalculated from old calorimetry, sample of doubtful quality, solution calorimetry).", "Measured: smallest direct gap 4.9 eV (NaCl structure, 2 K, at X).", "Measured: smallest direct gap 4.9 eV (NaCl type, single crystal, 2 K, direct gap at X point)."], "notes_on_the_results": {"notes": ["Through its 6 Se, Ca shares edges with 12 Ca, and corners with 6 Ca (Ca–Se–Ca 180°).", "Learned potentials relaxed some other structures of this formula and put them higher, and DFT didn't calculate them. The nearest are in space groups P6_3/mmc and F-43m, and are estimated to lie about 175 and 335 meV per atom higher.", "The relaxed crystal is itself among the listed phases, one from the Materials Project, and the Materials Project or the COD lists a sample in its space group.", "No moments survive from a start with parallel spins.", "The band gap is indirect, from Γ to X. The least direct gap lies at X."]}, "run_times": {"relaxation_and_ground_state": ["The learned potential PET-MAD, first guess at the structure, which DFT may not use (2 atoms): 12 s on 4 vCPUs (Intel Xeon).", "r²SCAN+rVV10 single point, 2 runs (2 atoms): 4 s (9×9×9 k-mesh) and 5 s (6×6×6 k-mesh, spin-polarised) on 4 vCPUs (AMD EPYC).", "r²SCAN+rVV10 relaxation (2 atoms, 6×6×6 k-mesh, 4 steps): 5 s on 4 vCPUs (AMD EPYC).", "r²SCAN+rVV10 single point with band energies, 2 runs (2 atoms, 6×6×6 k-mesh): 5 s (bands at 46 k-points) and 5 s (bands at 6 k-points) on 4 vCPUs (AMD EPYC).", "Together these used 2.4 vCPU-minutes."]}}